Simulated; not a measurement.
{"material": "amorphous Ta₈₀Si₂₀", "nominal_atomic_percent": {"Si": 20.0, "Ta": 80.0}, "how_its_cells_were_made": "The learned potential PET-MAD-S 1.6 cooled 6 melts of about 100 atoms (starting temperature 3300 to 3500 K) at 36 to 39 K/ps, with its pressure corrected to DFT's, to 45% of their starting temperature, and then to 300 K in a few ps. VASP, in r²SCAN at one k-point, without spin, then relaxed each glass's atoms and volume at 0 K. So fast a quench leaves more disorder than a real glass has, and the composition may really crystallise or unmix.", "cells": 6, "density": {"method": "The volume that VASP's r²SCAN gave after the learned potential's quench.", "known_error": "Against 31 measured amorphous metals it was 3% high on average, and its root-mean-square error in a change was 9%.", "g_per_cm3": 14.3}, "resistivity": {"method": "Calculated by the Kubo–Greenwood formula, in r²SCAN without spin, by our plane-wave PAW DFT code, at 500 eV on a shifted 3×3×3 mesh. The formula's delta function is broadened to a half-width of 0.1 eV at 1/e of its height. The cells' conductivities are averaged over the axes and then over the cells. The structure is VASP's relaxed one, with no thermal motion, so the temperature enters only by the Fermi function. Spin–orbit coupling, localisation beyond the cell, and a real sample's impurities, voids and surfaces are left out.", "known_error": "It narrowly missed our bar on 93 measured amorphous metals with under 40% of Mn, Fe and Co. It was about 10% low on average, and the root-mean-square error of the logarithm was 26% (32% among films), against 53% for one constant. By a split made afterwards, the 71 that are based on transition metals give 21% against 28%, with 83% of clearly different pairs in the right order, where our bar is 85%. All ten that measure over 300 µΩ cm came out at 0.4 to 0.7 of that. Only one of the 93 held nitrogen, and none was a boride or phosphide of an early transition metal.", "numerical_tests": "In tests on other cells, a 4×4×4 mesh moved seven resistivities by −2 to +7%. In PBEsol, 200 atoms moved three glasses' by about 1%, and raised a better conductor's by 19%. Our own sum on VASP's matrix elements agreed within 3% in three cells, in r²SCAN and PBEsol.", "cautions": ["Some of these results are doubtful; see the notes after them."], "at_300_k_microohm_cm": 175.0, "its_standard_error_over_the_cells": 3.0, "by_cell_microohm_cm": {"1": 166.0, "2": 187.0, "3": 169.0, "4": 174.0, "5": 173.0, "6": 185.0}, "at_other_broadenings_microohm_cm": {"0.05 eV": 174.0, "0.2 eV": 172.0, "0.4 eV": 166.0}, "notes_on_the_results": {"cautions": ["In cell 4, the program found no broadening at which the conductivity is level at 300 K.", "Among the checked alloys that were calculated at 100 to 200 µΩ cm, one constant did as well as this method (22%), so a small difference from another such alloy may not be real."]}}, "thermal_conductivity": {"method": "The electrons' part is from the same Kubo–Greenwood sums, in r²SCAN without spin, by our plane-wave PAW DFT code. The vibrations' part is by the harmonic theory of Allen and Feldman, in r²SCAN without spin, by our plane-wave PAW DFT code. That relaxed the atoms of cells 1 and 2 again, and found the force constants by perturbation theory, at 500 eV and Γ with the levels smeared by 0.2 eV. They were interpolated to 4×4×4 wavevectors, and the theory's delta function was given a standard deviation of 0.45 meV. The structure is frozen at every temperature. Anharmonicity and the long free paths of sound waves are left out.", "known_error": "It failed our check on 17 totals from laboratories, with a root-mean-square error of the logarithm of 44%, against 42% for a guess from one resistivity for all. Without one paper's three Fe–Sn films, whose values are indirect, those are 27 and 39%. By a split made afterwards, the seven non-magnetic ones, all bulk glasses of Zr or Pd, give 9 and 15%, but are too few to judge by. The electrons' part has the resistivity's error. In five non-magnetic glasses the vibrations' part was 0.4 to 0.8 of what the measured total leaves after the Wiedemann–Franz law. Only room temperature was compared.", "total_at_300_k_w_per_m_k": 4.64, "electrons_part_at_300_k_w_per_m_k": 4.17, "their_lorenz_number_v2_per_k2": 2.44e-08, "vibrations_part_at_300_k_w_per_m_k": 0.47, "total_by_temperature_w_per_m_k": {"100 K": 1.79, "150 K": 2.52, "200 K": 3.23, "250 K": 3.94, "300 K": 4.64, "400 K": 6.05, "500 K": 7.48, "600 K": 8.92}}, "thermopower": {"method": "The same Kubo–Greenwood sums, in r²SCAN without spin, by our plane-wave PAW DFT code.", "known_error": "It isn't converged in the mesh or the broadening, and halving or doubling that flipped its sign in about a third of 270 alloys. In three papers' nine glasses, eight of them based on Ca or Ga, its sign was right, and its root-mean-square error was 4 µV/K, against 6 for guessing zero. It didn't follow their changes with composition.", "at_300_k_microvolt_per_k": 0.5, "its_standard_error_over_the_cells": 0.8, "at_other_broadenings_microvolt_per_k": {"0.05 eV": 1.0, "0.2 eV": 1.2}}, "density_of_states": {"method": "Our sums over the same levels, in r²SCAN without spin, by our plane-wave PAW DFT code, each broadened by exp(−x²/s²) with s = 0.15 eV, and counting both spins.", "known_error": "It wasn't checked against measurements. A measured Sommerfeld coefficient is larger than the bare one, by the electrons' coupling to vibrations and spins.", "at_the_fermi_level_per_ev_and_atom": 0.66, "bare_sommerfeld_coefficient_mj_per_k2_and_mole_of_atoms": 1.5, "by_depth_below_the_fermi_level_per_ev_and_atom": {"0.5 eV": 0.82, "1 eV": 0.97, "1.5 eV": 1.07, "2 eV": 1.05, "2.5 eV": 0.91, "3 eV": 0.77, "3.5 eV": 0.63, "4 eV": 0.54, "4.5 eV": 0.46, "5 eV": 0.38, "5.5 eV": 0.34, "6 eV": 0.3, "6.5 eV": 0.19, "7 eV": 0.03, "7.5 eV": 0.0, "8 eV": 0.05}}, "thermodynamics": {"method": "Our harmonic sums over the modes of cells 1 and 2, in r²SCAN without spin, by our plane-wave PAW DFT code, at constant volume and with no part for electrons or spins.", "known_error": "They weren't checked against measurements. They leave out anharmonicity, expansion, the glass transition and the configurational entropy.", "heat_capacity_j_per_g_k": {"100 K": 0.109, "150 K": 0.132, "200 K": 0.144, "250 K": 0.151, "300 K": 0.155, "400 K": 0.159, "500 K": 0.162, "600 K": 0.163}, "vibrational_entropy_at_300_k_j_per_k_and_mole_of_atoms": 35.7, "zero_point_energy_mev_per_atom": 31.1}, "run_times": ["r²SCAN ground state and Kubo–Greenwood sums in our DFT code, 6 runs (100 atoms): 271 to 344 s each on 16 vCPUs (AMD EPYC).", "r²SCAN relaxation, perturbation theory and Allen–Feldman sums in our DFT code, 2 runs (100 atoms): 610 to 695 s each on 16 vCPUs (AMD EPYC)."]}